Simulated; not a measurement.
{"property": "core-level binding energies and their shifts (XPS)", "surface": "Ir(111), with a quarter layer of O in fcc hollows (2×2)", "species": "HNEt2 (diethylamine), adsorbed whole. Its N is bonded to 1 Ir of the surface. It donates 1 hydrogen bond.", "structure_from": "r²SCAN+rVV10 in our DFT code relaxed it, after a search with a learned potential. It's the lowest structure found in which the adsorbate stays whole, and its reactions, which may lead lower, weren't searched for. In that functional it lies at -1.81 eV from the clean slab and the free adsorbate.", "series": ["Core levels after adsorption of the secondary amines on Ir(111), with a quarter layer of O in fcc hollows (2×2), changing the alkyl groups"], "slab": "The slab was cut from the bulk crystal, with 4 atomic layers. The lowest 2 are held at the bulk's places. Here its cell has 64 Ir, 4 O, 4 C, N and 11 H in all, on 1.02 nm², which makes 0.98 of the added species per nm².", "definition": "A binding energy is the energy that takes one electron out of that atom's core shell, with the other electrons relaxed and the nuclei held, as in the main line of an X-ray photoelectron spectrum (XPS). It counts from the Fermi level. For a shift from a gas, the clean face's work function is added. A shift is this line less the other, so that a positive one is a higher binding energy. Its initial-state part is the change in the depth of the shell's Kohn–Sham level without a hole, and its final-state part is the rest, which is negative where the hole is better screened. Satellites, multiplets and vibrations are left out.", "method": "Plane-wave PAW DFT in VASP 6.6.1, in r²SCAN, RPBE and PBEsol, all on that one structure, with a cutoff of 450 eV, real-space projectors, Gaussian smearing of 0.15 eV, a shifted 3×3 mesh, and the Coulomb kernel cut off across the vacuum. The PAW files are Ir, O, C, N_GW and H. Each energy is the difference of two self-consistent total energies, with and without the hole (ΔSCF). The hole is spherical and has no spin, and the rest of the core is frozen. The runs have no spin. The electron goes to the Fermi level. Our own classical correction, for a charge and its mirror image with the calculated dipole, takes out the repulsion of the hole's periodic images. Charges are Bader's, from critic2, and count the hole's own. They're only a rough guide to a shift, since a hole makes its atom's basin swell, and the border between two atoms of one element moves easily. So a species' gain of Bader electrons overstates what the hole draws from the slab, most of all where its atom is bonded to the surface. A bond here is a distance within about 0.4 Å of the sum of two covalent radii.", "scale": "The calculation gives only differences, so each functional is made to match one measured line of each element, which no shift depends on: N 1s at 405.52 eV in NH3 gas (as given by Jana and Herbert, 2023); C 1s at 290.84 eV in CH4 gas (as given by Wang and Chong, 2025); Ir 4f7/2 at 60.8 eV from the Fermi level in iridium (as given by the X-Ray Data Booklet).", "known_errors": "Our lab check was on faces of metals, clean and with atoms or small molecules. r²SCAN missed 19 measured shifts of the substrate's own top atoms by 0.07 eV on average, or 20% of their mean size (RPBE by 0.06 eV and PBEsol by 0.06 eV), and by 0.1 at most, and had the right sign in 15 of the 15 of 0.2 eV or more. It missed 34 binding energies by 0.20 eV on average, or 0.05% (RPBE by 0.26 eV and PBEsol by 0.27 eV), and by 0.7 at most. In a change of those from one species or surface to another it missed by 0.29 eV, or 23% of the changes' mean size. That met our own marks. It had no case like this one, with such a species on this sort of substrate, so these values' errors may be larger. On the molecules by which we chose the PAW files, r²SCAN's shifts differed on average from those of all-electron PySCF, whose whole core relaxes, by 0.04 eV for N (1%; 8 molecules; 0.02 eV in the final-state part alone) and 0.05 eV for C (1%; 10 molecules; 0.03 eV in the final-state part alone). No all-electron calculation has tested the frozen core of Ir. In tests on Al, Cu or Ru, a line moved by 0.02 eV on average and 0.07 at most with the holes twice as far apart, at the same coverage (6 holes, in PBEsol); by 0.01 eV on average and 0.02 at most with a finer k-mesh (6 holes, in PBEsol); by 0.04 eV on average and 0.14 at most with a cutoff of 600 eV and exact projectors (6 holes, in r²SCAN). At the top of a tall species the holes' distance moved one by 0.11 eV. No thicker slab of a metal was tested. No shift of a surface species from a free molecule was checked against measurements, and such a one also has the error of the face's vacuum level. The lines are for this coverage, and include the field of the species in the other cells. In three PBEsol tests outside metals, a quarter of the coverage moved a line by 0.14 to 0.37 eV, or 14 to 27% of the species' change to the vacuum level. A line also depends on its structure: bonds 0.02 Å shorter moved one molecule's Hf 4f by 0.22 eV.", "substrate": {"about": "Its own lines are of a hole in a supercell of 64 atoms of the bulk crystal, at the slab's calculated lattice. The scales' crystals have lattices of their own, so even a pure metal's line can differ a little from the one that sets its scale.", "binding_energy_eV": {"Ir 4f7/2": {"r²SCAN": 60.81, "RPBE": 60.81, "PBEsol": 60.81}}, "clean_face's_work_function_eV": {"r²SCAN": 5.71, "RPBE": 5.47, "PBEsol": 5.73}, "work_function_with_the_species_in_r²SCAN_eV": 4.47}, "lines": [{"line": "N 1s", "atom": "N1", "which_is": "N in HNEt2, bonded to H and 2 C, and to Ir of the surface", "atoms_like_it_with_itself": 1, "bond_lengths_ang": {"H": [1.02], "C": [1.49, 1.49], "surface Ir": [2.23]}, "hydrogen_bonds": ["donated to O, 2.01 Å from the H"], "height_over_the_clean_face's_outermost_heavy_atom_ang": 1.1, "binding_energy_eV": {"r²SCAN": 399.29, "RPBE": 399.4, "PBEsol": 399.43}, "shifts": [{"from": "free HNEt2's N bonded to H and 2 C", "eV": {"r²SCAN": 0.56, "RPBE": 0.46, "PBEsol": 0.62}, "initial-state_part_in_r²SCAN_eV": 3.51, "final-state_part_in_r²SCAN_eV": -2.95}], "in_r²SCAN": {"bader_charge_without_and_with_the_hole_e": [-1.1, -1.17], "species'_gain_of_bader_electrons_with_the_hole": 0.43, "correction_for_the_hole's_images_already_included_eV": -0.06}}, {"line": "C 1s", "atom": "C2", "which_is": "C in HNEt2, bonded to 2 H, N and C", "atoms_like_it_with_itself": 2, "bond_lengths_ang": {"H": [1.09, 1.09], "N": [1.49], "C": [1.52]}, "height_over_the_clean_face's_outermost_heavy_atom_ang": 1.8, "binding_energy_eV": {"r²SCAN": 285.04, "RPBE": 285.11, "PBEsol": 285.05}, "shifts": [{"from": "free HNEt2's C bonded to 2 H, N and C", "eV": {"r²SCAN": -0.5, "RPBE": -0.6, "PBEsol": -0.51}, "initial-state_part_in_r²SCAN_eV": 1.7, "final-state_part_in_r²SCAN_eV": -2.2}], "in_r²SCAN": {"bader_charge_without_and_with_the_hole_e": [0.3, -0.78], "species'_gain_of_bader_electrons_with_the_hole": 0.35, "correction_for_the_hole's_images_already_included_eV": -0.12}}, {"line": "C 1s", "atom": "C3", "which_is": "C in HNEt2, bonded to 3 H and C", "atoms_like_it_with_itself": 2, "bond_lengths_ang": {"H": [1.09, 1.09, 1.09], "C": [1.51]}, "height_over_the_clean_face's_outermost_heavy_atom_ang": 2.3, "binding_energy_eV": {"r²SCAN": 284.39, "RPBE": 284.5, "PBEsol": 284.36}, "shifts": [{"from": "free HNEt2's C bonded to 3 H and C", "eV": {"r²SCAN": -0.44, "RPBE": -0.54, "PBEsol": -0.49}, "initial-state_part_in_r²SCAN_eV": 1.39, "final-state_part_in_r²SCAN_eV": -1.83}], "in_r²SCAN": {"bader_charge_without_and_with_the_hole_e": [0.04, -1.1], "species'_gain_of_bader_electrons_with_the_hole": 0.29, "range_of_the_like_atoms'_initial-state_shifts_from_this_one_eV": [0.0, 0.27], "correction_for_the_hole's_images_already_included_eV": -0.19}}, {"line": "Ir 4f7/2", "atom": "Ir4", "which_is": "surface Ir bonded to 9 Ir, and to N of the species", "atoms_like_it_with_itself": 1, "bond_lengths_ang": {"Ir": "2.72 to 2.80", "species N": [2.23]}, "height_over_the_clean_face's_outermost_heavy_atom_ang": -1.1, "binding_energy_eV": {"r²SCAN": 60.43, "RPBE": 60.43, "PBEsol": 60.46}, "shifts": [{"from": "the substrate's own line", "eV": {"r²SCAN": -0.37, "RPBE": -0.38, "PBEsol": -0.35}, "initial-state_part_in_r²SCAN_eV": -0.48, "final-state_part_in_r²SCAN_eV": 0.11}], "in_r²SCAN": {"bader_charge_without_and_with_the_hole_e": [0.12, -0.05], "correction_for_the_hole's_images_already_included_eV": 0.0}}], "agreement_of_the_functionals": {"shifts_whose_sign_they_agree_on": 4, "shifts_whose_sign_they_disagree_on": 0, "their_mean_span": "0.10 eV, or 21% of the shifts' mean size"}, "clean_face's_top_atoms'_binding_energies_in_r²SCAN_eV": ["Ir bonded to O and 9 Ir, 1.2 Å deep: 60.71", "Ir bonded to 9 Ir, 1.3 Å deep: 60.08", "Ir bonded to 12 Ir, 3.4 Å deep: 60.88"], "structure": {"about": "In Å, with z along the outward normal. The atoms with lines are numbered, and the rest of the species and the slab's nearest atoms follow.", "cell_ang": [[10.844, 0.0, 0.0], [-5.422, 9.391, 0.0], [0.0, 0.0, 22.0]], "atoms": ["N1 0.00 0.00 0.00", "C2 -1.32 0.07 0.70", "C3 0.84 2.03 1.23", "Ir4 0.03 0.38 -2.20", "C -1.32 -0.63 2.04", "C 1.08 0.59 0.84", "H -0.94 -1.65 1.95", "H -0.73 -0.11 2.80", "H -2.35 -0.69 2.40", "H -2.04 -0.41 0.04", "H -1.60 1.12 0.78", "H 0.21 -1.00 -0.06", "H 2.01 0.49 0.28", "H 1.18 -0.04 1.74", "H 1.76 2.45 1.65", "H 0.57 2.63 0.36", "H 0.05 2.13 1.98", "O 0.04 -2.73 -1.07", "O 2.78 1.99 -1.12", "O -2.69 1.98 -1.11", "Ir -2.69 0.33 -2.32", "Ir 2.76 0.33 -2.31", "Ir -1.38 -1.94 -2.33", "Ir 1.46 -1.94 -2.32", "Ir -1.25 2.78 -2.30", "Ir 1.34 2.78 -2.31", "Ir 0.04 -1.16 -4.53", "Ir -1.30 1.17 -4.53", "Ir 1.38 1.17 -4.52", "Ir -3.98 -1.93 -2.30"]}, "run_times": ["the ground state of a slab in VASP, in PBEsol and then RPBE and then r²SCAN (84 atoms): 3,577 s on 16 vCPUs (Intel Xeon).", "a core hole of a slab in VASP, in PBEsol and then RPBE and then r²SCAN, 4 runs (84 atoms): 1,682 to 2,704 s each on 16 vCPUs (AMD EPYC, Intel Xeon)."]}